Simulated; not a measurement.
{"formula": "Mg3ZnSe4", "space_group": "P-43m", "property": "point defect", "of": {"defect": "interstitial Mg"}, "method": {"name": "HSE06 supercell at one k-point, with the atoms held where r²SCAN+rVV10 left them after a search in PBEsol, and corrected for its size", "program": "VASP 6.6.1, with our DFT code for the band gap and the permittivities, and pydefect 0.10.1 for the correction", "known_error": "This sort of defect wasn't checked systematically, but donors' levels deeper than 0.1 eV were 0.3 eV from measured ones on average, and anion vacancies' 0.5 eV."}, "notes": ["Charges from +2 to 0 were calculated, in a supercell of 48 atoms whose images lie 10.1 Å apart. There, at one mean-value k-point, away from Γ, VASP relaxed seven defect structures with PBEsol, and then, with r²SCAN+rVV10, the best at each charge that the defect held. A relaxation stops, often at its first step in the second functional, once it is predicted to gain under 4 meV more in the first or 8 meV in the second, and that gain is counted. One that runs out of steps may have up to 50 meV left. The size correction (after Kumagai and Oba) uses a static permittivity of 7.3.", "Only its likeliest places were calculated, so a lower one may have been missed. Only the nearest neighbours are listed, so longer bonds may be left out.", "The remaining notes are on the crystal's structure and ground state.", "The gap in r²SCAN+rVV10 is typically 20 to 30% too narrow, by our tests."], "caution": "Some of these results are doubtful; see the notes after them.", "values": {"host_band_gap_eV": 3.25, "stable_charges": null, "transition_levels": [{"charges": "+2/0", "above_valence_band_eV": null, "below_conduction_band_eV": null}]}, "structure": {"cell": {"a": 5.857}, "sites": [["Mg", "3c", 0, 0.5, 0.5], ["Zn", "1a", 0, 0, 0], ["Se", "4e", 0.2434, 0.2434, 0.2434]], "relaxed_in": "r²SCAN+rVV10", "starting_structure": "a calculated one from the Alexandria database"}, "ground_state": {"method": "r²SCAN+rVV10", "program": "our DFT code", "energy_above_hull_meV_per_atom": 31, "magnetic_order": "none"}, "notes_on_the_results": {"notes": ["VASP then ran HSE06 on four of the defect's structures and on the perfect cell, with the atoms held. Those are the states that were stable in r²SCAN or might become so, and the hybrid hasn't tested any other charge. The valence-band top is the perfect cell's highest level, moved by r²SCAN's step from its k-point to the true top, and the gap of 3.2 eV is HSE06's by our DFT code.", "As the Fermi level rises through the gap, the defect's charge seems to go from +2 to 0. (+2/0) isn't settled: at a charge of +1, the study in r²SCAN, with self-interaction taken out, traps its electron, and the hybrid binds it less than that study does, and by under 0.6 eV if at all, on a structure from that study. Whatever that state's energy, the charges +2 and 0 cross 2.90 eV above the valence-band top and 0.35 eV below the conduction-band bottom. The charge of 0 may not be stable at all, since the state at a charge of +1 may lie lower. No negative state was found to be stable in the gap.", "Counting from the valence-band top, the study from r²SCAN+rVV10's energies, in the same gap, has (+2/+1) at 2.47 eV; (+1/0) unsettled at 3.16 eV. That study's energy at a charge of +1 isn't plain r²SCAN's, whose self-interaction tends to spread a carrier. The trapped electron's energy is taken from its orbital, as calculated in the same structure without that carrier. Not all of that study's levels are settled.", "At a charge of +2, it has 4 Se at 2.51 Å. At a charge of 0, it has 1 Zn at 2.46 Å and 4 Se at 2.65 to 2.87 Å, and 2 Se atoms have moved 0.9 Å off their sites.", "With self-interaction taken out, the study in r²SCAN traps an electron 0.78 eV from the conduction-band bottom, at a charge of +1. Methods can differ by half an eV or more on such a carrier, even on one structure.", "No run was made at a negative charge, since the search stops where PBEsol shows no level of the defect's own for more electrons, so such a state isn't ruled out.", "These further numbers aren't settled. A state at a charge of +1 isn't counted, since a carrier is bound less than in r²SCAN with its self-interaction taken out. If it is counted, then by HSE06's own states, at +2, +1 and 0, the metastable (+2/+1) lies 0.30 eV below the conduction-band bottom.", "HSE06 often makes so wide a gap too narrow, by a few tenths of an eV or, in the widest, by over 2 eV, so levels may lie further from one edge or both than is given, and one just inside the true gap may be missed."]}, "run_times": {"this_property": ["Our DFT code, r²SCAN single point, 2 runs (8 atoms): 7 s (54 k-points) and 27 s (256 k-points) on 4 vCPUs.", "Our DFT code, r²SCAN single point with band energies, 3 runs (8 atoms): from 4 s (54 k-points, bands at 2 k-points) to 9 s (54 k-points, bands at 19 k-points) on 4 vCPUs, summing to 21 s.", "Our DFT code, HSE06 single point (8 atoms, 54 k-points): 9 s on 16 vCPUs (AMD EPYC).", "Our DFT code, r²SCAN DFPT Γ-point phonons, permittivity and Born charges with their ground state (8 atoms, 5×5×5 k-mesh, further k-points of its own for the field's response): 71 s on 4 vCPUs (Intel Xeon 6975P-C).", "pydefect, finite-size charge corrections, 14 runs: 2 to 5 s each on 4 vCPUs (AMD EPYC), summing to 38 s.", "Its runs, timed or not, include those on the perfect crystal, and the semilocal search for the defect's structures."]}}